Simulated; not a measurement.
{"formula": "MnGaSe3", "space_group": "Pnma", "property": "relaxed structure and formation energy", "method": {"name": "r²SCAN", "program": "dft", "known_error": "On magnetic metals in our tests, it missed measured formation enthalpies by 0.08 eV per atom and volumes by 2% on average. Its competing phases and elements may have used one too. Put on one zero, their energies agreed within 0.13 meV per atom in nine of ten, but about one magnetic run in fifty ended in another state."}, "notes": ["DFT took every step of the relaxation. No distortion of lower symmetry was looked for, except any that an order of spins or orbitals brings, so the crystal may be unstable against one.", "The hull is built from a list of measured and predicted phases of these elements, in the same method. Most of those were relaxed by a learned potential and then loosely by DFT, which in a few left the potential's cell as it was.", "In our tests the cohesive energies of 22 transition metals missed by 0.4 eV per atom on average, and a compound carries its elements' errors in proportion.", "The states at the Fermi level are averaged over about 0.1 eV.", "A label such as Se1 counts that element's sites, in the structure's order.", "Our list of phases has no other structure of this formula, so none was compared.", "Without a U, r²SCAN can turn an insulating sulfide or selenide with moments into a metal, as r²SCAN did GaV₄S₈ in our tests, though most such metals had no gap in HSE06 either.", "r²SCAN can give a metal moments that are too large, or that the real one lacks, and can choose the wrong order."], "caution": "Some of these results are doubtful; see the notes after them.", "structure": {"cell": {"a": 10.277, "b": 3.768, "c": 12.683}, "sites": [["Mn", "4c", 0.0983, 0.25, 0.1166], ["Ga", "4c", 0.2687, 0.25, 0.7976], ["Se", "4c", 0.0766, 0.25, 0.9063], ["Se", "4c", 0.0875, 0.25, 0.3247], ["Se", "4c", 0.2318, 0.25, 0.6102]], "relaxed_in": "r²SCAN", "before_relaxation": {"source": "a calculated one from the Alexandria database", "space_group": "Pnma", "cell": {"a": 10.356, "b": 3.788, "c": 12.677}, "sites": [["Mn", "4c", 0.1005, 0.25, 0.1164], ["Ga", "4c", 0.2669, 0.25, 0.7966], ["Se", "4c", 0.0734, 0.25, 0.9072], ["Se", "4c", 0.0866, 0.25, 0.3225], ["Se", "4c", 0.2324, 0.25, 0.6065]]}}, "values": {"formation_energy_eV_per_atom": -0.722, "energy_above_hull_meV_per_atom": 32, "cohesive_energy_eV_per_atom": 3.45, "band_gap_eV": 0.0, "states_at_fermi_level_per_eV_per_atom": 0.25, "unenhanced_sommerfeld_coefficient_mJ_per_K2_per_mol_of_atoms": 0.6, "density_g_per_cm3": 4.89, "volume_Å3_per_atom": 24.55, "magnetic_order": "ferromagnetic", "kind_of_order_is_decided_in_this_method": false, "net_moment_μB_per_formula_unit": 4.0, "dimensions_of_bonding": 3, "is_polar": false, "nearest_neighbours_Å": {"Ga–Se": 2.41, "Mn–Se": 2.57}, "neighbours": {"Mn": "6 Se at 2.57 to 2.68 Å [MnSe₆ octahedron, angles 80 to 95°]", "Ga": "4 Se (2 at 2.41 and 2 at 2.42 Å) [GaSe₄ tetrahedron, angles 102 to 116°]", "Se1": "1 Ga at 2.41 Å and 3 Mn (2 at 2.62 and 1 at 2.68 Å)", "Se2": "2 Ga at 2.42 Å and 1 Mn at 2.64 Å", "Se3": "1 Ga at 2.41 Å and 2 Mn at 2.57 Å"}, "shortest_distances_of_other_pairs_Å": {"Mn–Ga": 3.27, "Mn–Mn": 3.77, "Ga–Ga": 3.77}, "lowest_mixture_of_other_formulas": [{"formula": "MnGa2Se4", "space_group": "I-4", "share_of_atoms": 0.7, "formation_energy_eV_per_atom": -0.787, "structure_is_from": "the Materials Project"}, {"formula": "MnSe2", "space_group": "P-3m1", "share_of_atoms": 0.3, "formation_energy_eV_per_atom": -0.675, "structure_is_by_analogy": true}], "energy_above_that_mixture_meV_per_atom": 32, "lower_form_from_a_second_start": {"space_group": "Pnma", "cell": {"a": 10.009, "b": 3.698, "c": 13.724}, "sites": [["Mn", "4c", 0.0719, 0.25, 0.1374], ["Ga", "4c", 0.287, 0.25, 0.8049], ["Se", "4c", 0.089, 0.25, 0.9052], ["Se", "4c", 0.0677, 0.25, 0.3362], ["Se", "4c", 0.2562, 0.25, 0.6289]]}}, "notes_on_the_results": {"notes": ["A second start reached a lower form with another magnetic state, so the kind of order isn't decided.", "Through its 6 Se, Mn shares edges with 4 Mn and 2 Ga, and corners with 3 Ga. Through its 4 Se, Ga shares edges with 2 Mn, and corners with 3 Mn and 2 Ga (Ga–Se–Ga 102°).", "Started from a learned potential's guess instead, DFT relaxes the crystal into another form, with space group Pnma and 25.40 Å³ per atom, which is 4 meV per atom lower. That form is antiferromagnetic, with moments of up to 3.88 μB within atomic spheres.", "Neighbours in that form: Mn has 6 Se (5 at 2.52 to 2.73 and 1 at 3.19 Å) [MnSe₆ octahedron, uneven bonds, angles 79 to 103°]. Ga has 4 Se (2 at 2.39, 1 at 2.41 and 1 at 2.43 Å) [GaSe₄ tetrahedron, angles 101 to 117°]. Se1 has 1 Ga at 2.41 Å and 3 Mn (2 at 2.52 and 1 at 3.19 Å). Se2 has 2 Ga at 2.39 Å (101° apart) and 1 Mn at 2.73 Å. Se3 has 1 Ga at 2.43 Å and 2 Mn at 2.53 Å. The shortest Mn–Ga distance is 3.27 Å, Mn–Mn 3.70 Å and Ga–Ga 3.70 Å.", "In that form the strongest bonds, judged by their lengths, form layers, and the shortest contact between those is Mn–Se at 3.19 Å.", "The other values and the later notes are of the crystal, and not of that form.", "The formation energy is relative to antiferromagnetic δ-Mn (lower in r²SCAN than its usual form), α-Ga and trigonal Se.", "The MnSe₂ in the mixture lies 46 meV per atom below a measured form, which is in space group Pa-3 (COD 1010097).", "It has no gap, as the valence and conduction bands overlap, by at least 0.66 eV."]}, "run_times": {"relaxation_and_ground_state": ["The learned potential PET-OMat, first guess at the structure, which DFT may not use (20 atoms): 13 s on 4 vCPUs (AMD EPYC).", "r²SCAN single point, 2 runs (20 atoms, 20 k-points, spin-polarised): 34 to 37 s each on 4 vCPUs (AMD EPYC).", "r²SCAN single point, 28 runs (spin-polarised): from 15 s (20 atoms, 48 k-points, light settings) to 86 s (80 atoms, 3×3×3 k-mesh, light settings) on 16 vCPUs (AMD EPYC), summing to 16 min.", "r²SCAN relaxation, 7 runs (spin-polarised): from 29 s (20 atoms, 84 k-points, 2 steps) to 1.7 min (40 atoms, 40 k-points, 7 steps) on 16 vCPUs (AMD EPYC), summing to 7.2 min.", "r²SCAN single point with band energies, 5 runs (20 atoms, 176 k-points, spin-polarised): from 50 s (bands at 10 k-points) to 97 s (bands at 117 k-points) on 16 vCPUs (AMD EPYC), summing to 5.5 min.", "Together these used 7.8 vCPU-hours."]}}